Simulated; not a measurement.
{"formula": "V3S", "space_group": "I-42m", "property": "core-level shift in X-ray photoemission", "of": {"line": "S 2p", "reference": "2H-TaS₂, in space group 194"}, "method": {"name": "r²SCAN without spin–orbit coupling, with a core electron lifted to the Fermi level on one atom in a supercell of 48 atoms, and the valence electrons relaxed (ΔSCF). Our own script subtracts the reference crystal's result", "program": "VASP 6.6.1", "known_error": "In our tests on 43 lines of metals it missed the measured shifts by 0.3 eV on average, and Pd's and Pt's in intermetallics were about 0.6 too high."}, "notes": ["A positive shift is a higher binding energy than the reference's. The initial-state part is from the level's depth in the ground state, and the screening part is positive where the hole is screened less well than in the reference. Satellites, vibrations and surfaces are left out.", "The level's depth is from the crystal's own cell, and the screening part from two runs of the supercell with the same settings, with the hole and without. There the hole's atom is a species of its own, and the others may have softer PAW files.", "The reference was calculated at its measured structure.", "The remaining notes are on the crystal's structure and ground state.", "A real form can lie above another if it is made at high pressure or temperature. DFT can also misrank two forms, as r²SCAN puts rutile above anatase, and hcp Co above bcc."], "values": {"binding_energy_from_the_fermi_level_eV": 163.81, "binding_energy_shift_eV": 3.0, "initial_state_part_eV": 2.78, "screening_part_eV": 0.22, "counted_from": "the Fermi level", "reference_counted_from": "the Fermi level"}, "structure": {"cell": {"a": 9.399, "c": 4.523}, "sites": [["V", "8f", 0.3578, 0, 0], ["V", "8i", 0.0914, 0.0914, 0.2382], ["V", "8i", 0.2002, 0.2002, 0.7402], ["S", "8g", 0.2882, 0, 0.5]], "relaxed_in": "r²SCAN", "starting_structure": "a measured one from the Crystallography Open Database"}, "ground_state": {"method": "r²SCAN", "program": "our DFT code", "energy_above_hull_meV_per_atom": 43, "magnetic_order": "none"}, "notes_on_the_results": {"notes": ["The remaining notes are on the crystal's structure and ground state.", "Another structure of this formula, one from the Materials Project in space group P4_2/nbc, lies 12 meV per atom below the crystal."]}, "run_times": {"this_property": ["VASP, r²SCAN ground state with its core levels, 2 runs: 26 s (6 atoms, 900 k-points) and 7.8 min (16 atoms, 648 k-points) on 16 vCPUs.", "VASP, r²SCAN ΔSCF core-level binding energy from a ground state and a core-hole run, 2 runs: 13 min (54 atoms, 48 k-points) and 22 min (48 atoms, 75 k-points) on 16 vCPUs.", "Together these used 12 vCPU-hours.", "Its runs, timed or not, include those on its reference."]}}